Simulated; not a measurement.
{"material": "monolayer WSe₂ on Bi(0001)", "family": "contacts to monolayer semiconductors", "design": {"channel": "WSe2", "contact": "Bi", "face": null}, "system": "monolayer WSe₂ on Bi(0001)", "channel": "WSe₂", "contact": "Bi", "contact_structure": "arsenic type", "contact_face": "(0001)", "method": "One unstrained sheet on a slab of the contact, relaxed in r²SCAN+rVV10 by our DFT code, with 0.1 eV of Gaussian smearing, from a structure that the learned potential PET-MAD had chosen and relaxed. The free sheet's HSE06 band edges, with spin–orbit shifts from r²SCAN in VASP, are placed by the electrostatic potential at the sheet's innermost atoms. The values are the cells' weighted mean.", "check_against_measurements": {"summary": "Against published spectra of 18 monolayers on clean conductors (such as those of Bruix et al.), hole barriers were 0.20 eV off (root mean square, and 0.64 at worst), and the change from one channel to another 0.13 eV off, while three monolayer transistors' electron barriers (Xing et al. and Liu et al.) were 0.16 to 0.63 eV under the calculated ones. The change from one contact to another is much less sure: in those spectra it was 0.23 eV off, no better than predicting no change (0.20), and in devices, mostly of thicker flakes that were calculated as one sheet, it was 0.34 eV off against 0.42, a gain that rests on one laboratory's series, with only 5 of 14 large calculated changes measured at half their size or more. One more measured contact gave no result, as its relaxation didn't settle. A later comparison, with one spectrum each of MoSSe, WSSe, PtTe₂, phosphorene, arsenene and PbI₂ (such as that of Sakano et al.), was worse: their hole barriers were 0.38 eV off (0.73 for phosphorene), and a change of channel 0.41 eV, against 0.73 for predicting none. Beyond those, only the dichalcogenides of Mo and W, PtSe₂, InSe and GaSe were compared. The other properties, the metallic compounds and most of the other contacts weren't.", "properties": {"electron barrier": {"bar": "missed, with an error of 0.23 eV in a change of contact in spectra, against 0.20 for predicting no change, though it met the bar in devices and, over all the spectra, for a change of channel", "least_change_taken_as_resolved": "0.45 eV"}, "hole barrier": {"bar": "missed, with an error of 0.23 eV in a change of contact in spectra, against 0.20 for predicting no change, though it met the bar in devices and, over all the spectra, for a change of channel", "least_change_taken_as_resolved": "0.45 eV"}}, "failed": {"a barrier's change between two contacts, against spectra": "an error in a change of 0.23 eV, against a bar of 0.40 and 0.20 for predicting no change, though it beat that against devices"}}, "limits": "This is an ideal, clean and static contact to an undoped sheet, unlike a metal that is evaporated straight onto one. The free sheet's edges are moved rigidly, which leaves out the contact's screening of the gap and the mixing of their states. Barriers read from transistors can be far lower. Only Fe, Co and Ni have spin, and no charge density wave is looked for. The sheet can shift one thin slab's work function by up to about 0.3 eV.", "definitions": "The electron barrier is the sheet's conduction edge less the Fermi level, and the hole barrier the Fermi level less its valence edge. The spacing is between the two facing planes of atoms. The work of separation parts the two without letting either relax.", "free_sheet": {"lattice_A": [3.299, 3.299], "ionisation_energy_eV": 5.229, "electron_affinity_eV": 3.48}, "values": {"electron_barrier_eV": 0.439, "hole_barrier_eV": 1.31, "work_function_of_slab_underside_eV": 4.011, "vacuum_level_change_on_adding_sheet_eV": -0.079, "rigid_work_of_separation_J_per_m2": 0.274, "spacing_between_outer_planes_A": 3.449}, "cells": [{"contact_thickness": "6 planes", "contact_strains": [-0.0053, -0.0053], "area_A2": 122.51, "weight": 0.5, "values": {"electron_barrier_eV": 0.423, "hole_barrier_eV": 1.326, "work_function_of_slab_underside_eV": 3.996, "vacuum_level_change_on_adding_sheet_eV": -0.08, "rigid_work_of_separation_J_per_m2": 0.275, "spacing_between_outer_planes_A": 3.442}, "largest_force_eV_per_A": 0.027, "structure_from_learned_potential": {"cell_A": [[-3.299, 11.427, 0.0], [-8.247, -8.57, 0.0], [0.0, 0.0, 30.761]], "symbols": ["W", "Se", "Se", "W", "Se", "Se", "W", "Se", "Se", "W", "Se", "Se", "W", "Se", "Se", "W", "Se", "Se", "W", "Se", "Se", "W", "Se", "Se", "W", "Se", "Se", "W", "Se", "Se", "W", "Se", "Se", "W", "Se", "Se", "W", "Se", "Se", "Bi", "Bi", "Bi", "Bi", "Bi", "Bi", "Bi", "Bi", "Bi", "Bi", "Bi", "Bi", "Bi", "Bi", "Bi", "Bi", "Bi", "Bi", "Bi", "Bi", "Bi", "Bi", "Bi", "Bi", "Bi", "Bi", "Bi", "Bi", "Bi", "Bi", "Bi", "Bi", "Bi", "Bi", "Bi", "Bi", "Bi", "Bi", "Bi", "Bi", "Bi", "Bi"], "positions_A": [[-9.393, 3.745, 22.098], [-9.391, 5.661, 23.742], [-9.391, 5.633, 20.414], [-11.043, 6.602, 22.067], [-11.042, 8.506, 23.728], [-11.05, 8.504, 20.398], [-12.697, 9.457, 22.071], [-12.694, 11.354, 23.754], [-12.7, 11.373, 20.432], [-7.744, 6.602, 22.063], [-7.748, 8.508, 23.723], [-7.742, 8.506, 20.392], [-9.397, 9.458, 22.058], [-9.388, 11.356, 23.734], [-9.407, 11.369, 20.404], [-11.047, 12.313, 22.09], [-11.035, 14.22, 23.754], [-11.053, 14.214, 20.433], [-6.098, 9.462, 22.064], [-6.102, 11.363, 23.732], [-6.087, 11.37, 20.404], [-7.748, 12.317, 22.063], [-7.741, 14.219, 23.728], [-7.748, 14.219, 20.395], [-9.394, 15.171, 22.072], [-9.394, 17.079, 23.729], [-9.393, 17.071, 20.398], [-2.8, 9.46, 22.097], [-2.802, 11.368, 23.761], [-2.787, 11.362, 20.444], [-4.447, 12.32, 22.081], [-4.449, 14.228, 23.734], [-4.438, 14.213, 20.402], [-6.096, 15.173, 22.059], [-6.1, 17.073, 23.728], [-6.094, 17.082, 20.395], [-7.746, 18.03, 22.064], [-7.758, 19.929, 23.74], [-7.733, 19.945, 20.412], [-0.027, 0.009, 16.988], [-2.596, 3.679, 17.01], [-4.481, -0.408, 17.013], [-6.363, -4.467, 17.012], [-5.2, 7.344, 17.01], [-7.052, 3.277, 16.992], [-8.943, -0.836, 16.996], [-6.834, 0.68, 15.395], [-9.427, 4.366, 15.407], [-3.069, 8.837, 15.406], [-4.942, 4.775, 15.386], [-8.72, -3.415, 15.385], [-2.382, 1.098, 15.388], [-4.245, -2.984, 15.391], [-9.189, 1.768, 12.841], [-8.482, -5.986, 12.841], [-2.121, -1.496, 12.841], [-7.304, 5.85, 12.841], [-2.828, 6.258, 12.841], [-4.712, 2.177, 12.841], [-6.598, -1.904, 12.841], [-4.477, -0.408, 11.229], [-7.069, 3.265, 11.229], [-8.954, -0.816, 11.229], [-2.592, 3.673, 11.229], [-6.362, -4.489, 11.229], [0.0, 0.0, 11.229], [-5.184, 7.346, 11.229], [-6.833, 0.68, 8.622], [-9.425, 4.353, 8.622], [-3.063, 8.842, 8.622], [-4.948, 4.761, 8.622], [-8.718, -3.401, 8.622], [-2.356, 1.088, 8.622], [-4.241, -2.993, 8.622], [-2.121, -1.496, 7.0], [-4.712, 2.177, 7.0], [-6.598, -1.904, 7.0], [-8.482, -5.986, 7.0], [-7.304, 5.85, 7.0], [-9.189, 1.768, 7.0], [-2.828, 6.258, 7.0]]}, "structure_after_dft": {"cell_A": [[-3.299, 11.427, 0.0], [-8.247, -8.57, 0.0], [0.0, 0.0, 30.761]], "symbols": ["W", "Se", "Se", "W", "Se", "Se", "W", "Se", "Se", "W", "Se", "Se", "W", "Se", "Se", "W", "Se", "Se", "W", "Se", "Se", "W", "Se", "Se", "W", "Se", "Se", "W", "Se", "Se", "W", "Se", "Se", "W", "Se", "Se", "W", "Se", "Se", "Bi", "Bi", "Bi", "Bi", "Bi", "Bi", "Bi", "Bi", "Bi", "Bi", "Bi", "Bi", "Bi", "Bi", "Bi", "Bi", "Bi", "Bi", "Bi", "Bi", "Bi", "Bi", "Bi", "Bi", "Bi", "Bi", "Bi", "Bi", "Bi", "Bi", "Bi", "Bi", "Bi", "Bi", "Bi", "Bi", "Bi", "Bi", "Bi", "Bi", "Bi", "Bi"], "positions_A": [[-9.389, 3.746, 22.112], [-9.389, 5.672, 23.743], [-9.391, 5.626, 20.412], [-11.039, 6.605, 22.06], [-11.038, 8.51, 23.722], [-11.048, 8.51, 20.384], [-12.693, 9.461, 22.065], [-12.691, 11.35, 23.76], [-12.701, 11.385, 20.435], [-7.742, 6.603, 22.056], [-7.746, 8.509, 23.717], [-7.74, 8.507, 20.378], [-9.393, 9.46, 22.049], [-9.378, 11.354, 23.731], [-9.411, 11.373, 20.396], [-11.044, 12.314, 22.097], [-11.025, 14.222, 23.762], [-11.061, 14.212, 20.437], [-6.095, 9.462, 22.058], [-6.102, 11.364, 23.728], [-6.079, 11.369, 20.392], [-7.742, 12.315, 22.052], [-7.734, 14.22, 23.716], [-7.751, 14.22, 20.38], [-9.392, 15.171, 22.066], [-9.391, 17.08, 23.722], [-9.396, 17.071, 20.386], [-2.797, 9.463, 22.109], [-2.804, 11.372, 23.772], [-2.777, 11.361, 20.45], [-4.441, 12.319, 22.08], [-4.449, 14.235, 23.725], [-4.433, 14.211, 20.391], [-6.093, 15.174, 22.044], [-6.1, 17.072, 23.716], [-6.092, 17.088, 20.38], [-7.746, 18.032, 22.054], [-7.762, 19.926, 23.74], [-7.726, 19.952, 20.408], [-0.032, 0.015, 16.933], [-2.6, 3.685, 16.968], [-4.469, -0.405, 16.979], [-6.365, -4.458, 16.974], [-5.193, 7.33, 16.97], [-7.031, 3.286, 16.951], [-8.939, -0.846, 16.95], [-6.823, 0.68, 15.345], [-9.416, 4.374, 15.358], [-3.067, 8.832, 15.35], [-4.93, 4.774, 15.307], [-8.721, -3.419, 15.319], [-2.385, 1.11, 15.321], [-4.237, -2.982, 15.341], [-9.189, 1.768, 12.829], [-8.482, -5.986, 12.829], [-2.121, -1.496, 12.829], [-7.304, 5.85, 12.829], [-2.828, 6.258, 12.829], [-4.712, 2.177, 12.829], [-6.598, -1.904, 12.829], [-4.477, -0.408, 11.217], [-7.069, 3.265, 11.217], [-8.954, -0.816, 11.217], [-2.592, 3.673, 11.217], [-6.362, -4.489, 11.217], [0.0, 0.0, 11.217], [-5.184, 7.346, 11.217], [-6.833, 0.68, 8.707], [-9.425, 4.353, 8.707], [-3.063, 8.842, 8.707], [-4.948, 4.761, 8.707], [-8.718, -3.401, 8.707], [-2.356, 1.088, 8.707], [-4.241, -2.993, 8.707], [-2.121, -1.496, 7.084], [-4.712, 2.177, 7.084], [-6.598, -1.904, 7.084], [-8.482, -5.986, 7.084], [-7.304, 5.85, 7.084], [-9.189, 1.768, 7.084], [-2.828, 6.258, 7.084]]}}, {"contact_thickness": "8 planes", "contact_strains": [-0.0053, -0.0053], "area_A2": 122.51, "weight": 0.5, "values": {"electron_barrier_eV": 0.455, "hole_barrier_eV": 1.294, "work_function_of_slab_underside_eV": 4.025, "vacuum_level_change_on_adding_sheet_eV": -0.078, "rigid_work_of_separation_J_per_m2": 0.274, "spacing_between_outer_planes_A": 3.455}, "largest_force_eV_per_A": 0.031, "structure_from_learned_potential": {"cell_A": [[-3.299, 11.427, 0.0], [-8.247, -8.57, 0.0], [0.0, 0.0, 34.926]], "symbols": ["W", "Se", "Se", "W", "Se", "Se", "W", "Se", "Se", "W", "Se", "Se", "W", "Se", "Se", "W", "Se", "Se", "W", "Se", "Se", "W", "Se", "Se", "W", "Se", "Se", "W", "Se", "Se", "W", "Se", "Se", "W", "Se", "Se", "W", "Se", "Se", "Bi", "Bi", "Bi", "Bi", "Bi", "Bi", "Bi", "Bi", "Bi", "Bi", "Bi", "Bi", "Bi", "Bi", "Bi", "Bi", "Bi", "Bi", "Bi", "Bi", "Bi", "Bi", "Bi", "Bi", "Bi", "Bi", "Bi", "Bi", "Bi", "Bi", "Bi", "Bi", "Bi", "Bi", "Bi", "Bi", "Bi", "Bi", "Bi", "Bi", "Bi", "Bi", "Bi", "Bi", "Bi", "Bi", "Bi", "Bi", "Bi", "Bi", "Bi", "Bi", "Bi", "Bi", "Bi", "Bi"], "positions_A": [[-9.395, 3.724, 26.262], [-9.394, 5.641, 27.905], [-9.393, 5.611, 24.578], [-11.046, 6.58, 26.231], [-11.044, 8.485, 27.892], [-11.052, 8.483, 24.561], [-12.699, 9.436, 26.235], [-12.696, 11.333, 27.918], [-12.702, 11.352, 24.597], [-7.746, 6.581, 26.226], [-7.75, 8.486, 27.887], [-7.744, 8.486, 24.556], [-9.4, 9.437, 26.222], [-9.39, 11.335, 27.898], [-9.409, 11.348, 24.568], [-11.048, 12.292, 26.253], [-11.036, 14.199, 27.918], [-11.056, 14.192, 24.597], [-6.1, 9.441, 26.227], [-6.105, 11.342, 27.896], [-6.088, 11.348, 24.568], [-7.75, 12.296, 26.226], [-7.743, 14.198, 27.891], [-7.75, 14.197, 24.558], [-9.396, 15.15, 26.234], [-9.396, 17.058, 27.892], [-9.395, 17.05, 24.561], [-2.801, 9.439, 26.262], [-2.804, 11.346, 27.926], [-2.789, 11.34, 24.608], [-4.449, 12.298, 26.245], [-4.451, 14.207, 27.897], [-4.439, 14.191, 24.565], [-6.098, 15.152, 26.221], [-6.102, 17.052, 27.892], [-6.096, 17.061, 24.558], [-7.748, 18.01, 26.227], [-7.76, 19.907, 27.904], [-7.735, 19.924, 24.576], [-0.025, 0.009, 21.15], [-2.595, 3.678, 21.18], [-4.481, -0.408, 21.182], [-6.364, -4.466, 21.18], [-5.198, 7.346, 21.175], [-7.053, 3.28, 21.16], [-8.945, -0.834, 21.158], [-6.832, 0.683, 19.559], [-9.426, 4.369, 19.569], [-3.07, 8.838, 19.563], [-4.94, 4.775, 19.551], [-8.72, -3.415, 19.549], [-2.383, 1.099, 19.552], [-4.246, -2.983, 19.556], [-9.189, 1.768, 17.009], [-8.482, -5.986, 17.009], [-2.121, -1.496, 17.009], [-7.304, 5.85, 17.009], [-2.828, 6.258, 17.009], [-4.712, 2.177, 17.009], [-6.598, -1.904, 17.009], [-4.477, -0.408, 15.396], [-7.069, 3.265, 15.396], [-8.954, -0.816, 15.396], [-2.592, 3.673, 15.396], [-6.362, -4.489, 15.396], [0.0, 0.0, 15.396], [-5.184, 7.346, 15.396], [-6.833, 0.68, 12.841], [-9.425, 4.353, 12.841], [-3.063, 8.842, 12.841], [-4.948, 4.761, 12.841], [-8.718, -3.401, 12.841], [-2.356, 1.088, 12.841], [-4.241, -2.993, 12.841], [-2.121, -1.496, 11.229], [-4.712, 2.177, 11.229], [-6.598, -1.904, 11.229], [-8.482, -5.986, 11.229], [-7.304, 5.85, 11.229], [-9.189, 1.768, 11.229], [-2.828, 6.258, 11.229], [-4.477, -0.408, 8.626], [-7.069, 3.265, 8.626], [-8.954, -0.816, 8.626], [-2.592, 3.673, 8.626], [-6.362, -4.489, 8.626], [0.0, 0.0, 8.626], [-5.184, 7.346, 8.626], [-3.063, 8.842, 7.0], [-2.356, 1.088, 7.0], [-4.241, -2.993, 7.0], [-9.425, 4.353, 7.0], [-4.948, 4.761, 7.0], [-6.833, 0.68, 7.0], [-8.718, -3.401, 7.0]]}, "structure_after_dft": {"cell_A": [[-3.299, 11.427, 0.0], [-8.247, -8.57, 0.0], [0.0, 0.0, 34.926]], "symbols": ["W", "Se", "Se", "W", "Se", "Se", "W", "Se", "Se", "W", "Se", "Se", "W", "Se", "Se", "W", "Se", "Se", "W", "Se", "Se", "W", "Se", "Se", "W", "Se", "Se", "W", "Se", "Se", "W", "Se", "Se", "W", "Se", "Se", "W", "Se", "Se", "Bi", "Bi", "Bi", "Bi", "Bi", "Bi", "Bi", "Bi", "Bi", "Bi", "Bi", "Bi", "Bi", "Bi", "Bi", "Bi", "Bi", "Bi", "Bi", "Bi", "Bi", "Bi", "Bi", "Bi", "Bi", "Bi", "Bi", "Bi", "Bi", "Bi", "Bi", "Bi", "Bi", "Bi", "Bi", "Bi", "Bi", "Bi", "Bi", "Bi", "Bi", "Bi", "Bi", "Bi", "Bi", "Bi", "Bi", "Bi", "Bi", "Bi", "Bi", "Bi", "Bi", "Bi", "Bi", "Bi"], "positions_A": [[-9.392, 3.725, 26.274], [-9.391, 5.65, 27.906], [-9.393, 5.606, 24.574], [-11.041, 6.584, 26.224], [-11.04, 8.488, 27.886], [-11.051, 8.489, 24.548], [-12.695, 9.44, 26.23], [-12.692, 11.33, 27.924], [-12.703, 11.363, 24.599], [-7.744, 6.582, 26.22], [-7.748, 8.488, 27.881], [-7.742, 8.486, 24.542], [-9.395, 9.438, 26.213], [-9.381, 11.333, 27.895], [-9.413, 11.352, 24.56], [-11.046, 12.293, 26.26], [-11.028, 14.201, 27.924], [-11.062, 14.191, 24.599], [-6.097, 9.441, 26.222], [-6.103, 11.343, 27.892], [-6.081, 11.348, 24.556], [-7.745, 12.294, 26.216], [-7.737, 14.198, 27.88], [-7.753, 14.198, 24.544], [-9.394, 15.15, 26.229], [-9.394, 17.059, 27.886], [-9.397, 17.05, 24.549], [-2.799, 9.442, 26.273], [-2.805, 11.351, 27.936], [-2.78, 11.34, 24.612], [-4.443, 12.298, 26.244], [-4.45, 14.213, 27.889], [-4.436, 14.19, 24.555], [-6.095, 15.153, 26.209], [-6.102, 17.051, 27.882], [-6.094, 17.067, 24.546], [-7.748, 18.011, 26.219], [-7.763, 19.905, 27.904], [-7.728, 19.931, 24.572], [-0.031, 0.016, 21.083], [-2.6, 3.684, 21.117], [-4.469, -0.405, 21.129], [-6.364, -4.459, 21.124], [-5.194, 7.329, 21.119], [-7.033, 3.286, 21.103], [-8.938, -0.845, 21.099], [-6.822, 0.682, 19.493], [-9.415, 4.374, 19.504], [-3.068, 8.833, 19.498], [-4.931, 4.773, 19.456], [-8.72, -3.419, 19.467], [-2.384, 1.109, 19.468], [-4.238, -2.982, 19.489], [-9.189, 1.768, 16.974], [-8.482, -5.986, 16.974], [-2.121, -1.496, 16.974], [-7.304, 5.85, 16.974], [-2.828, 6.258, 16.974], [-4.712, 2.177, 16.974], [-6.598, -1.904, 16.974], [-4.477, -0.408, 15.355], [-7.069, 3.265, 15.355], [-8.954, -0.816, 15.355], [-2.592, 3.673, 15.355], [-6.362, -4.489, 15.355], [0.0, 0.0, 15.355], [-5.184, 7.346, 15.355], [-6.833, 0.68, 12.861], [-9.425, 4.353, 12.861], [-3.063, 8.842, 12.861], [-4.948, 4.761, 12.861], [-8.718, -3.401, 12.861], [-2.356, 1.088, 12.861], [-4.241, -2.993, 12.861], [-2.121, -1.496, 11.245], [-4.712, 2.177, 11.245], [-6.598, -1.904, 11.245], [-8.482, -5.986, 11.245], [-7.304, 5.85, 11.245], [-9.189, 1.768, 11.245], [-2.828, 6.258, 11.245], [-4.477, -0.408, 8.733], [-7.069, 3.265, 8.733], [-8.954, -0.816, 8.733], [-2.592, 3.673, 8.733], [-6.362, -4.489, 8.733], [0.0, 0.0, 8.733], [-5.184, 7.346, 8.733], [-3.063, 8.842, 7.109], [-2.356, 1.088, 7.109], [-4.241, -2.993, 7.109], [-9.425, 4.353, 7.109], [-4.948, 4.761, 7.109], [-6.833, 0.68, 7.109], [-8.718, -3.401, 7.109]]}}], "run_times": ["starting structure from the learned potential PET-MAD, 2 runs (81 to 95 atoms): 31 to 49 s each on 16 vCPUs (AMD EPYC, Intel Xeon).", "r²SCAN+rVV10 relaxation in our DFT code, 2 runs (81 to 95 atoms): 417 to 1,196 s each on 16 vCPUs (AMD EPYC).", "r²SCAN+rVV10 single point in our DFT code, 2 runs (81 to 95 atoms): 101 to 163 s each on 60 vCPUs (AMD EPYC).", "r²SCAN+rVV10 single points on the whole and its two parts in our DFT code, 2 runs (81 to 95 atoms): 207 to 208 s each on 16 vCPUs (AMD EPYC, Intel Xeon)."]}